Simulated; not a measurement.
{"formula": "LaAuAs2", "space_group": "P4/nmm", "property": "relaxed structure and formation energy", "method": {"name": "r²SCAN", "program": "dft", "known_error": "On compounds other than oxides and halides in our tests, it missed measured formation enthalpies by 0.06 eV per atom and volumes by 1.6% on average. Its competing phases and elements may have used any of our builds. Put on one zero, their energies agreed within 0.13 meV per atom in nine of ten, but about one magnetic run in fifty ended in another state."}, "notes": ["A learned potential took the relaxation's first steps, and DFT finished it. No distortion of lower symmetry was looked for, except any that an order of spins or orbitals brings, so the crystal may be unstable against one.", "The values with spin–orbit coupling rest on a further run, with no atom moved. All the others leave it out.", "The hull is built from a list of measured and predicted phases of these elements, in the same method. Most of those were relaxed by a learned potential and then loosely by DFT, which in a few left the potential's cell as it was.", "In our tests the cohesive energies of 22 transition metals missed by 0.4 eV per atom on average, and a compound carries its elements' errors in proportion.", "The states at the Fermi level are averaged over about 0.1 eV.", "A label such as As1 counts that element's sites, in the structure's order.", "The formation energy is relative to double hcp La, fcc Au and black As (not its usual form)."], "values": {"formation_energy_eV_per_atom": -0.907, "energy_above_hull_meV_per_atom": 34, "cohesive_energy_eV_per_atom": 4.18, "band_gap_eV": 0.0, "states_at_fermi_level_per_eV_per_atom": 0.23, "unenhanced_sommerfeld_coefficient_mJ_per_K2_per_mol_of_atoms": 0.55, "density_g_per_cm3": 8.95, "volume_Å3_per_atom": 22.54, "magnetic_order": "none", "formation_energy_with_spin_orbit_eV_per_atom": -0.908, "band_gap_with_spin_orbit_eV": 0.0, "states_at_fermi_level_with_spin_orbit_per_eV_per_atom": 0.24, "dimensions_of_bonding": 3, "is_polar": false, "nearest_neighbours_Å": {"Au–As": 2.75, "As–As": 2.92, "La–As": 3.09}, "neighbours": {"La": "8 As (4 at 3.09 and 4 at 3.22 Å) and 4 Au at 3.49 Å", "Au": "4 As at 2.75 Å, 4 Au at 2.92 Å and 4 La at 3.49 Å [AuAs₄ tetrahedron, angles 98 to 116°]", "As1": "4 As at 2.92 Å and 4 La at 3.22 Å", "As2": "4 Au at 2.75 Å and 4 La at 3.09 Å"}, "lowest_mixture_of_other_formulas": [{"formula": "La2AuAs3", "space_group": "Pnma", "share_of_atoms": 0.75, "formation_energy_eV_per_atom": -1.241, "structure_is_by_analogy": true}, {"formula": "Au2As3", "space_group": "C2/m", "share_of_atoms": 0.208, "formation_energy_eV_per_atom": -0.048, "structure_is_by_analogy": true}, {"formula": "Au", "share_of_atoms": 0.042}], "energy_above_that_mixture_meV_per_atom": 34}, "structure": {"origin_choice": 2, "cell": {"a": 4.135, "c": 10.547}, "sites": [["La", "2c", 0.25, 0.25, 0.2661], ["Au", "2a", 0.75, 0.25, 0], ["As", "2b", 0.75, 0.25, 0.5], ["As", "2c", 0.25, 0.25, 0.8286]], "relaxed_in": "r²SCAN", "before_relaxation": {"source": "a calculated one from the Alexandria database", "space_group": "P4/nmm", "origin_choice": 2, "cell": {"a": 4.169, "c": 10.45}, "sites": [["La", "2c", 0.25, 0.25, 0.2657], ["Au", "2a", 0.75, 0.25, 0], ["As", "2b", 0.75, 0.25, 0.5], ["As", "2c", 0.25, 0.25, 0.8246]]}}, "notes_on_the_results": {"notes": ["Through its 8 As, La shares faces with 4 La, edges with 4 La and 4 Au, and corners with 4 La and 8 Au. Through its 4 As, Au shares edges with 4 La and 4 Au, and corners with 8 La and 4 Au (Au–As–Au 98°).", "Another structure of this formula, one built by analogy with a form of PrAuAs₂, in space group Pbcm, lies 28 meV per atom below the crystal. That structure has a formation energy of −0.935 eV per atom and 22.9 Å³ per atom, and is listed with 32 atoms in its primitive cell. On its own mesh of k-points, that structure's gap is zero in r²SCAN.", "No lower state came from starting with parallel spins.", "Its electrons could fill whole bands, but these overlap the next by at least 0.97 eV."]}, "run_times": {"relaxation_and_ground_state": ["The learned potential PET-MAD, first guess at the structure, which DFT may not use (8 atoms): 7 s on 4 vCPUs (AMD EPYC).", "r²SCAN single point, 5 runs (8 atoms): from 10 s (196 k-points, light settings) to 18 s (196 k-points, spin-polarised, light settings) on 4 vCPUs (Intel Xeon), summing to 74 s.", "r²SCAN relaxation (8 atoms, 200 k-points, 5 steps): 23 s on 4 vCPUs (Intel Xeon).", "r²SCAN single point with band energies (8 atoms, 256 k-points, bands at 126 k-points): 18 s on 4 vCPUs (Intel Xeon).", "r²SCAN single point with density of states (8 atoms, 147 k-points, 1,176-point k-mesh for the density of states): 15 s on 4 vCPUs (Intel Xeon).", "r²SCAN+SOC single point with density of states (8 atoms, 147 k-points, 1,176-point k-mesh for the density of states): 30 s on 16 vCPUs (Intel Xeon).", "Together these used 17 vCPU-minutes."]}}